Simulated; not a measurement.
{"formula": "Ti2NbGa2", "space_group": "P4/mbm", "property": "Bader charges", "method": {"name": "r²SCAN, with Bader's analysis of the density", "program": "our DFT code", "known_error": "In our tests on over 100 crystals, our DFT code's and VASP's mean charges of an element differed by 0.01 e in the median, and by about 0.3 e at most, in perchlorates, where our DFT code's match a calculation with all the electrons."}, "notes": ["A Bader charge is not an oxidation state: in a salt it's usually smaller, and in an alloy it also counts how the atoms share the space.", "Our own script averages the atoms' charges, and gives any maximum of the density on a bond between two like atoms of a non-metal or metalloid to those atoms.", "Electrons between the atoms, as in an electride, count as an atom's unless the density has a maximum there."], "caution": "The crystal's structure or ground state is in some doubt; see the notes after the results.", "structure": {"cell": {"a": 6.999, "c": 3.337}, "sites": [["Ti", "4g", 0.1766, 0.6766, 0], ["Nb", "2b", 0, 0, 0.5], ["Ga", "4h", 0.3748, 0.8748, 0.5]], "relaxed_in": "r²SCAN", "starting_structure": "a calculated one from the Alexandria database"}, "values": {"mean_charges_e": {"Ti": 1.2, "Nb": 0.19, "Ga": -1.29}, "mean_basin_volumes_Å3": {"Ti": 11.4, "Nb": 20.1, "Ga": 19.5}}, "ground_state": {"method": "r²SCAN", "program": "our DFT code", "energy_above_hull_meV_per_atom": 60, "magnetic_order": "antiferromagnetic", "kind_of_order_is_decided_in_this_method": false}, "notes_on_the_results": {"notes": ["The remaining notes are on the crystal's structure and ground state.", "The magnetic order is undecided, since the lowest states are too close to rank with confidence. DFT often gives a metal weak moments that the real one lacks, so this one's may not be real."]}, "run_times": {"this_property": ["Our DFT code, r²SCAN single point with Bader charges (20 atoms, 250 k-points, spin-polarised): 52 s on 16 vCPUs (AMD EPYC)."]}}